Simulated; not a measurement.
{"formula": "PtCu2Au", "space_group": "P4/mmm", "property": "electric field gradients and quadrupole couplings", "method": {"name": "r²SCAN", "program": "dft", "known_error": "These runs use's own PAW data, which differ from the ground state's."}, "notes": ["The gradients are for atoms at rest. Vzz is the tensor's principal value of largest size. A coupling is the size of eQVzz/h, for the isotope's tabulated quadrupole moment Q (Stone, IAEA, INDC(NDS)-0833, 2021).", "Spin–orbit coupling is left out, which can move the gradients at and beside Pt and Au. In our tests it moved some heavy elements' by next to nothing, and Bi's in Bi₂Se₃ by over half.", "We haven't compared a gradient at Pt with measurement, so the known error doesn't cover it."], "caution": "Some of these results are doubtful; see the notes after them.", "structure": {"cell": {"a": 3.983, "c": 3.513}, "sites": [["Pt", "1a", 0, 0, 0], ["Cu", "2e", 0, 0.5, 0.5], ["Au", "1c", 0.5, 0.5, 0]], "relaxed_in": "r²SCAN", "starting_structure": "a calculated one from the Open Quantum Materials Database"}, "values": {"sites": {"Pt": {"Vzz_1e21_V_per_m2": 6.66, "asymmetry": 0.0}, "Cu": {"Vzz_1e21_V_per_m2": 1.47, "asymmetry": 0.43, "isotope": "63Cu", "quadrupole_coupling_size_MHz": 7.8, "highest_NQR_line_MHz": 4.02}, "Au": {"Vzz_1e21_V_per_m2": 16.6, "asymmetry": 0.0, "Vzz_axis": "along c", "isotope": "197Au", "quadrupole_coupling_size_MHz": 220, "highest_NQR_line_MHz": 110}}}, "ground_state": {"method": "r²SCAN", "program": "dft", "energy_above_hull_meV_per_atom": 5, "magnetic_order": "none"}, "notes_on_the_results": {"notes": ["By Löwdin's projections in the DFT code, Au's d orbitals hold 9.72 electrons, and dxy + dx²−y² − (dxz + dyz)/2 − dz² is −0.02, with z along the axis of Vzz. These counts move charge from anions to cations, so they compare only between sites with like neighbours, and to about 0.03 electron. A positive imbalance makes Vzz more positive, but uneven p orbitals, which aren't counted, often outweigh it.", "The gradient at Pt is what is left of large parts that cancel.", "The gradient at Au is less sure than the known error says. Those of linear gold(I) were 11 to 38% too small, and those of square-planar gold(III) up to 1.9 mm/s off, most of all where the measured one is near zero.", "At Pt and Cu, a coarser mesh of k-points may change the gradient by up to a quarter, or by 0.04 × 10²¹ V/m² where it is small.", "The remaining notes are on the crystal's structure and ground state.", "The crystal lies 5 meV per atom above another structure of this formula, one from Alexandria in space group Cmmm."]}, "run_times": {"this_property": ["r²SCAN single point with electric field gradients (4 atoms, 17,248 k-points): 2.0 min on 4 vCPUs (Intel Xeon).", "r²SCAN single point with electric field gradients on a coarser k-mesh as a check (4 atoms, 7,168 k-points): 68 s on 4 vCPUs (Intel Xeon).", "r²SCAN single point (4 atoms, 3,744 k-points): 25 s on 4 vCPUs (Intel Xeon).", "Together these used 14 vCPU-minutes."]}}